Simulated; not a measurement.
{"formula": "KBiCrCl6", "space_group": "C2/c", "property": "electric field gradients and quadrupole couplings", "method": {"name": "r²SCAN+U+rVV10 (U = 1 eV on Cr)", "program": "dft", "known_error": "In our tests on 74 crystals, none a known magnet or with a U, 83 quadrupole couplings lay typically 10% from the measured ones, but small ones can be far off, and in four salts with nearly degenerate d orbitals Fe's Mössbauer splittings were mostly 1.6 to 3 times too large."}, "notes": ["The gradients are for atoms at rest. Vzz is the tensor's principal value of largest size. A coupling is the size of eQVzz/h, for the isotope's tabulated quadrupole moment Q (Stone, IAEA, INDC(NDS)-0833, 2021, and for Bi arXiv:2503.19488). A site's number counts its element's sites in the structure's order. The gradients are calculated with harder PAW data than usual, which can change the gradients at elements other than Bi by about a tenth.", "Spin–orbit coupling is left out, which can move the gradients at and beside Bi. In our tests it moved some heavy elements' by next to nothing, and Bi's in Bi₂Se₃ by over half.", "The gradients are those of the magnetic state, whose order, uneven filling of the orbitals or slight distortion can give a site a gradient or an asymmetry that the structure's symmetry forbids. Where it makes a site's atoms differ, the largest is given. An NQR line leaves out the hyperfine field of that order, which would split it.", "The remaining notes are on the crystal's structure and ground state.", "In our tests on five chlorides and bromides, the gap in r²SCAN with a U was up to 1.5 eV too narrow.", "With spin–orbit coupling a gap in r²SCAN+U+rVV10 is usually too narrow, so it needn't be nearer the real one than the gap without.", "r²SCAN+U+rVV10 can choose the wrong magnetic order, or give one to a crystal that really has none.", "With a U, an order of the d orbitals can distort a crystal far more than it really does."], "caution": "The crystal's structure or ground state is in some doubt; see the notes after the results.", "structure": {"cell": {"a": 6.935, "b": 11.648, "c": 13.089, "beta": 92.31}, "sites": [["K", "4a", 0, 0, 0], ["Bi", "4e", 0, 0.3344, 0.25], ["Cr", "4e", 0, 0.671, 0.25], ["Cl", "8f", 0.1272, 0.4751, 0.8643], ["Cl", "8f", 0.1662, 0.184, 0.8549], ["Cl", "8f", 0.1829, 0.1874, 0.3713]], "relaxed_in": "r²SCAN+U+rVV10 (U = 1 eV on Cr)", "starting_structure": "a calculated one from the Alexandria database"}, "values": {"sites": {"K": {"Vzz_1e21_V_per_m2": -0.61, "asymmetry": 0.32, "isotope": "39K", "quadrupole_coupling_size_MHz": 0.89, "highest_NQR_line_MHz": 0.453}, "Bi": {"Vzz_1e21_V_per_m2": 11.5, "asymmetry": 0.08, "Vzz_axis": "at 86° to its shortest bond (to Cl)", "isotope": "209Bi", "quadrupole_coupling_size_MHz": 118, "highest_NQR_line_MHz": 19.6}, "Cr": {"Vzz_1e21_V_per_m2": -7.59, "asymmetry": 0.03, "isotope": "53Cr", "quadrupole_coupling_size_MHz": 27.5, "highest_NQR_line_MHz": 13.8}, "Cl1": {"Vzz_1e21_V_per_m2": -7.57, "asymmetry": 0.46, "isotope": "35Cl", "quadrupole_coupling_size_MHz": 15.0, "highest_NQR_line_MHz": 7.74}, "Cl2": {"Vzz_1e21_V_per_m2": -9.45, "asymmetry": 0.6, "isotope": "35Cl", "quadrupole_coupling_size_MHz": 18.7, "highest_NQR_line_MHz": 9.89}, "Cl3": {"Vzz_1e21_V_per_m2": 9.98, "asymmetry": 0.47, "isotope": "35Cl", "quadrupole_coupling_size_MHz": 19.7, "highest_NQR_line_MHz": 10.2}}}, "ground_state": {"method": "r²SCAN+U+rVV10", "program": "dft", "energy_above_hull_meV_per_atom": 46, "magnetic_order": "ferromagnetic", "kind_of_order_is_decided_in_this_method": false}, "notes_on_the_results": {"notes": ["By Löwdin's projections, Bi's p orbital along the axis of Vzz holds 0.59 electrons, and the two across it 0.61 each on average. These counts move charge from anions to cations, so they compare only between sites with like neighbours, and to about 0.03 electron. In our tests an imbalance of under 0.2 electron followed the gradient poorly.", "The remaining notes are on the crystal's structure and ground state.", "The crystal's relaxation began in space group P-31c with 18 atoms in the primitive cell, and didn't keep that symmetry.", "The magnetic order is undecided, since the lowest states are too close to rank with confidence.", "The gap depends on the order: in r²SCAN+U+rVV10 and on the same k-points, another state, with opposed spins and no net moment, has a gap that is 0.09 eV wider.", "The electrons with a U may settle in several states, and this is the lowest that a search found in this cell."]}, "run_times": {"this_property": ["r²SCAN+U+rVV10 single point with electric field gradients (18 atoms, 108 k-points, spin-polarised, 800 eV cutoff): 1.9 min on 16 vCPUs (Intel Xeon).", "r²SCAN+U+rVV10 single point (18 atoms, 108 k-points, spin-polarised): 52 s on 16 vCPUs (Intel Xeon).", "Together these used 45 vCPU-minutes."]}}